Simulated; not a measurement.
{"formula": "FeNi3", "space_group": "Pnma", "property": "magnetic ground state among collinear orders", "method": {"name": "r²SCAN", "program": "dft", "known_error": "On metals of V to Ni other than oxides and halides in our tests, it told rightly whether a magnet has a net moment or is an antiferromagnet in 82 of 96, made strong magnets' net moments 14% too large on average, and gave moments to 13 of 22 that have no magnetic order. Its competing phases and elements may have used any of our builds. Put on one zero, their energies agreed within 0.13 meV per atom in nine of ten, but about one magnetic run in fifty ended in another state."}, "notes": ["The moments are spins alone, and a site's is that within a sphere whose radius is about 0.4 of its atom's shortest bond.", "A label such as Ni1 counts that element's sites, in the structure's order.", "Moments that are too large can reverse the polarisation's sign, as they do in iron.", "r²SCAN puts the magnetic metals Cr, Fe and Co too low in energy beside many of their compounds, so one that has been made can seem unstable, most of all where that element is among its competing phases.", "In our tests r²SCAN made most magnetic metals' net moments too large, a few by over half. A weak moment can be several times too large, and even a large one may not be real."], "caution": "Some of these results are doubtful; see the notes after them.", "values": {"magnetic_order": "ferromagnetic", "kind_of_order_is_decided_in_this_method": true, "net_moment_μB_per_formula_unit": 5.07, "magnetisation_T": 1.36, "site_moments_μB": {"Fe": 3.04, "Ni1": 0.76, "Ni2": 0.79}, "spin_polarisation_at_fermi_level_percent": -62, "list_of_orders": [{"order": "parallel spins", "energy_meV_per_magnetic_atom": 0}, {"order": "spins opposed in none of the Fe–Fe pairs at 2.56 Å, none at 4.18 Å and half at 4.27 Å", "energy_meV_per_magnetic_atom": 40}, {"order": "spins opposed in none of the Fe–Fe pairs at 2.56 Å, all at 4.18 Å and half at 4.27 Å", "energy_meV_per_magnetic_atom": 64}, {"order": "spins opposed in none of the Fe–Fe pairs at 2.56 Å, none at 4.18 Å and all at 4.27 Å", "energy_meV_per_magnetic_atom": 77}, {"order": "spins opposed in all of the Fe–Fe pairs at 2.56 Å, none at 4.18 Å and half at 4.27 Å", "energy_meV_per_magnetic_atom": 87}]}, "measured": ["Measured on Fe0.25Ni0.75 (Pm-3m): ordered moment 3.1 μB (single crystal, for Fe, 300 K, atomically ordered, neutron scattering).", "Measured on Ni3Fe (Pm-3m): ordered moment 2.97 μB (for Fe, neutron diffraction).", "Measured on Ni3Fe (Cu3Au type, Pm-3m): ordered moment 2.97 μB (for Fe, ordered, neutron diffraction).", "Measured on FeNi3 (phase not stated): saturation magnetisation 1.22 T.", "Measured on Ni3Fe (Pm-3m): saturation magnetisation 1.265 T (300 K).", "Measured on FeNi3 (Cu3Au (L1_2) type, ordered, Pm-3m): saturation magnetisation 1.265 T (298 K).", "Measured on Ni3Fe (Cu3Au type, Pm-3m): saturation moment per atom 1.2 μB (ordered, approximate).", "Measured on Ni3Fe (Cu3Au type, Pm-3m): saturation moment per atom 1.2 μB (0 K, ordered state)."], "structure": {"cell": {"a": 4.303, "b": 8.119, "c": 4.974}, "sites": [["Fe", "4c", 0.0814, 0.25, 0.1105], ["Ni", "4c", 0.0858, 0.25, 0.6177], ["Ni", "8d", 0.247, 0.0014, 0.3691]], "relaxed_in": "r²SCAN", "starting_structure": "a calculated one from the Alexandria database"}, "ground_state": {"method": "r²SCAN", "program": "dft", "energy_above_hull_meV_per_atom": 87}, "notes_on_the_results": {"notes": ["By their coarse meshes of k-points, the list's energies can be several meV off.", "The polarisation is averaged over about 0.1 eV, and is negative since it favours the minority spin.", "The crystal lies 87 meV per atom above another structure of this formula, a measured one (COD 9013941) in space group Pm-3m.", "This is the lowest state found from 16 collinear starts. The list's distances and energies, per Fe or Ni atom, are from rougher runs with fewer k-points, on the structure relaxed from parallel spins. With the two compared states relaxed and with the full k-points, the best other state lies 39 meV per Fe or Ni atom higher. The list leaves out further states, from +81 up."]}}